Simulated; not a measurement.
{"formula": "FePdAu", "space_group": "I4mm", "property": "electric field gradients and quadrupole couplings", "method": {"name": "r²SCAN", "program": "our DFT code", "known_error": "These runs use our DFT code's usual PAW data, as the ground state did."}, "notes": ["The gradients are for atoms at rest. Vzz is the tensor's principal value of largest size. A coupling is the size of eQVzz/h, for the isotope's tabulated quadrupole moment Q (Stone, IAEA, INDC(NDS)-0833, 2021).", "Spin–orbit coupling is left out, which can move the gradients at and beside Au. In our tests it moved some heavy elements' by next to nothing, and Bi's in Bi₂Se₃ by over half.", "The gradients are those of the magnetic state, whose order, uneven filling of the orbitals or slight distortion can give a site a gradient or an asymmetry that the structure's symmetry forbids. Where it makes a site's atoms differ, the largest is given. An NQR line leaves out the hyperfine field of that order, which would split it.", "The remaining notes are on the crystal's structure and ground state.", "r²SCAN puts the magnetic metals Cr, Fe and Co too low in energy beside many of their compounds, so one that has been made can seem unstable, most of all where that element is among its competing phases.", "r²SCAN can give a metal moments that are too large, or that the real one lacks, and can choose the wrong order."], "caution": "Some of these results are doubtful; see the notes after them.", "values": {"sites": {"Fe": {"Vzz_1e21_V_per_m2": 5.09, "asymmetry": 0.0}, "Pd": {"Vzz_1e21_V_per_m2": 3.65, "asymmetry": 0.0, "isotope": "105Pd", "quadrupole_coupling_size_MHz": 58.3, "highest_NQR_line_MHz": 17.5}, "Au": {"Vzz_1e21_V_per_m2": 3.46, "asymmetry": 0.0, "Vzz_axis": "along c", "isotope": "197Au", "quadrupole_coupling_size_MHz": 45.8, "highest_NQR_line_MHz": 22.9}}}, "structure": {"cell": {"a": 2.796, "c": 11.52}, "sites": [["Fe", "2a", 0, 0, 0], ["Pd", "2a", 0, 0, 0.349], ["Au", "2a", 0, 0, 0.665]], "relaxed_in": "r²SCAN", "starting_structure": "a calculated one from the Alexandria database"}, "ground_state": {"method": "r²SCAN", "program": "our DFT code", "energy_above_hull_meV_per_atom": 44, "magnetic_order": "ferromagnetic", "kind_of_order_is_decided_in_this_method": false}, "notes_on_the_results": {"notes": ["By Löwdin's projections in our DFT code, Au's d orbitals hold 9.70 electrons, and dxy + dx²−y² − (dxz + dyz)/2 − dz² is +0.01, with z along the axis of Vzz. These counts move charge from anions to cations, so they compare only between sites with like neighbours, and to about 0.03 electron. A positive imbalance makes Vzz more positive, but uneven p orbitals, which aren't counted, often outweigh it.", "The gradient at Pd is what is left of large parts that cancel. In our repeats of gradients over 0.3 × 10²¹ V/m² that passed our other checks, our DFT code's and VASP's sizes differed by over a quarter at 3 of 36 sites of Pd.", "The gradient at Au is less sure than the known error says. Those of linear gold(I) were 11 to 38% too small, and those of square-planar gold(III) up to 1.9 mm/s off, most of all where the measured one is near zero.", "At Fe and Pd, a coarser mesh of k-points may change the gradient by up to a quarter, or by 0.04 × 10²¹ V/m² where it is small.", "The remaining notes are on the crystal's structure and ground state.", "The magnetic order is undecided, since the lowest states are too close to rank with confidence."]}, "run_times": {"this_property": ["Our DFT code, r²SCAN single point with electric field gradients (3 atoms, 21,952 k-points, spin-polarised): 43 s on 16 vCPUs (AMD EPYC).", "Our DFT code, r²SCAN single point with electric field gradients on a coarser k-mesh as a check (3 atoms, 8,575 k-points, spin-polarised): 1.8 min on 4 vCPUs (Intel Xeon).", "Our DFT code, r²SCAN single point (3 atoms, 4,608 k-points, spin-polarised): 95 s on 4 vCPUs (AMD EPYC).", "Together these used 25 vCPU-minutes."]}}